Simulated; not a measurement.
{"formula": "NbP2Se8", "space_group": "P-4n2", "property": "spin–orbit splittings at the band edges", "method": {"name": "r²SCAN with spin–orbit coupling", "program": "dft", "known_error": "In our tests on 11 semiconductors with no atom heavier than tellurium, r²SCAN's split-off energies were typically 5% under the measured ones (in Carrier and Wei, arXiv:cond-mat/0403409), while its gaps are usually too narrow, and its spin splittings have had only one test against measurement (Sakano et al., arXiv:1205.3005)."}, "notes": ["The bands, and so the gap, were made self-consistent with spin–orbit coupling, with no atom moved.", "Coordinates of k are in the reciprocal axes of the conventional cell.", "The remaining notes are on the crystal's structure and ground state.", "The gap in r²SCAN+rVV10 is typically 20 to 30% too narrow, by our tests."], "structure": {"cell": {"a": 12.739, "c": 7.61}, "sites": [["Nb", "4f", 0.0809, 0.4191, 0.25], ["P", "8i", 0.078, 0.1727, 0.0745], ["Se", "8i", 0.0128, 0.772, 0.2977], ["Se", "8i", 0.0177, 0.8533, 0.8273], ["Se", "8i", 0.0619, 0.5653, 0.0009], ["Se", "8i", 0.1905, 0.2916, 0.0085]], "relaxed_in": "r²SCAN+rVV10", "starting_structure": "a guess, made by putting other elements into another crystal's structure, and relaxing or resizing it with learned potentials"}, "values": {"r²SCAN_gap_without_the_coupling_eV": 1.16, "r²SCAN_gap_with_the_coupling_eV": 1.15, "valence_top_at": "near k = (0.08, 0, 0.5)", "conduction_bottom_at": "near k = (0.44, 0.42, 0.28)", "valence_spin_splitting_meV": 0, "conduction_spin_splitting_meV": 15}, "ground_state": {"method": "r²SCAN+rVV10", "program": "dft", "energy_above_hull_meV_per_atom": 0, "magnetic_order": "none"}, "notes_on_the_results": {"notes": ["Without the coupling, neither edge is a threefold level that lies clear of the other bands, so no split-off energy is given.", "Spins at the valence edge: the band's two branches lie within 1 meV of each other. At Z the level is fourfold, or nearly, so no one linear coefficient describes it.", "Spins at the conduction edge: the band's two branches lie 15 meV apart. The edge lies 0.188 Å⁻¹ from A, where time reversal makes them meet, and 24 meV lower than the band there. That is more than the splitting, so the edge has been moved by something else, and no linear coefficient describes it. Close to A the band's branches part by 2αk, with α of 0.16 eV Å across [0 0 1] and next to nothing along it, which doesn't count as the edge's."]}, "run_times": {"this_property": ["r²SCAN single point (44 atoms, 8 k-points): 38 s on 4 vCPUs (Intel Xeon).", "r²SCAN single point (44 atoms, 45 k-points): 38 s on 16 vCPUs (Intel Xeon).", "r²SCAN single point with band energies, 3 runs (44 atoms, 8 k-points): from 31 s (bands at 5 k-points) to 2.0 min (bands at 32 k-points) on 16 vCPUs (Intel Xeon), summing to 4.2 min.", "r²SCAN+SOC single point with band energies (44 atoms, 8 k-points, with a search for the band edges over many further k-points): 24 min on 16 vCPUs (Intel Xeon).", "Together these used 7.7 vCPU-hours."]}}